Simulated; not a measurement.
{"formula": "ZrW2O8", "space_group": "P2_13", "property": "relaxed structure and ground state", "method": {"name": "PBE+U (U = 6.2 eV on W)", "program": "dft", "in_general": "The crystal is relaxed with density functional theory in a plane-wave PAW code, using PBE+U, with spin. That is PBE, a GGA functional, with Dudarev's U of 2.4 eV on V, 2.8 eV on Cr, 3.9 eV on Mn, 3.5 eV on Fe, 3.32 eV on Co, 6.2 eV on Ni, 4.38 eV on Mo and 6.2 eV on W. DFT starts from a learned potential's guess (PET-MAD or PET-OMat) where that lies near the starting structure, and from the starting structure too where the guess goes far. A few collinear magnetic orders are tried wherever a moment survives, and the relaxation keeps the starting symmetry unless such an order, or an order of the orbitals, lowers it. All this is at 0 K, for perfectly ordered crystals, without zero-point energy, spin–orbit coupling or long-range dispersion forces. Each U acts on the metal's d orbitals, made orthogonal to its neighbours' orbitals. The values are those that Wang et al. use (2021, Sci. Rep. 11, 15496), but we refitted V's, Cr's and Fe's to measured enthalpies, since theirs act on other orbitals and are too strong on these. With a U the d electrons can settle in several states, so the DFT code searches for the lowest within the cell. Where its orbitals have less symmetry than the crystal, the atoms are free to follow.", "caveats": ["The reference energies of O₂, F₂, Cl₂ and each metal with a U, and most values of U, were fitted to measured formation enthalpies, which may have included this crystal's."]}, "values": {"volume_Å3_per_atom": 18.22, "density_g_per_cm3": 4.86, "formation_energy_eV_per_atom": -2.631, "band_gap_eV": 3.75, "least_direct_gap_eV": 3.82, "magnetic_order": "none"}, "structure": {"cell": {"a": 9.29}, "sites": [["Zr", "4a", 0.2512, 0.2512, 0.2512], ["W", "4a", 0.5925, 0.5925, 0.5925], ["W", "4a", 0.8509, 0.8509, 0.8509], ["O", "4a", 0.4853, 0.4853, 0.4853], ["O", "4a", 0.7421, 0.7421, 0.7421], ["O", "12b", 0.0372, 0.8072, 0.8179], ["O", "12b", 0.0446, 0.3033, 0.1884]], "relaxed_in": "PBE+U (U = 6.2 eV on W)", "starting_structure": "a measured one from the Crystallography Open Database", "before_relaxation": {"space_group": "P2_13", "cell": {"a": 9.155}, "sites": [["Zr", "4a", 0.2515, 0.2515, 0.2515], ["W", "4a", 0.5913, 0.5913, 0.5913], ["W", "4a", 0.8509, 0.8509, 0.8509], ["O", "4a", 0.4833, 0.4833, 0.4833], ["O", "4a", 0.7414, 0.7414, 0.7414], ["O", "12b", 0.0381, 0.8058, 0.82], ["O", "12b", 0.0427, 0.3026, 0.1883]]}}, "measured": ["Measured at an unlisted temperature: a = 9.155 Å (Acta Crystallographica C 51, 2210, 1995; COD 1000396). The relaxed volume is 4.5% larger. In the measured cell, the relaxed fractional coordinates put every atom within 0.04 Å of its measured place."], "notes_on_the_results": {"notes": ["Relaxed ZrW₂O₈: space group P2_13, 44 atoms in the primitive cell, 18.22 Å³ per atom, 4.86 g/cm³", "Neighbours: Zr has 6 O (3 at 2.06 and 3 at 2.13 Å) [ZrO₆ octahedron]. W1 has 5 O (1 at 1.72, 3 at 1.83 and 1 at 2.41 Å). W2 has 4 O (1 at 1.75 and 3 at 1.80 Å) [WO₄ tetrahedron]. O1 has 1 W at 1.72 Å. O2 has 2 W at 1.75 and 2.41 Å (180° apart). O3 and O4 have 1 W at 1.80 to 1.83 Å and 1 Zr at 2.06 to 2.13 Å (W–O–Zr 155 to 173°). The shortest Zr–W distance is 3.80 Å.", "Formation energy: −2.631 eV per atom, from hcp Zr (space group P6_3/mmc), W's fitted energy and O₂'s fitted energy.", "Magnetism: no moments survive from a start with parallel spins.", "Occupations of the d shells' natural orbitals, out of 1 for each spin, with U = 6.2 eV on W: W1, 0.39, 0.36 × 2, 0.35 × 2 in both spins; W2, 0.37 × 3, 0.35 × 2 in both spins.", "Band gap (PBE+U): 3.75 eV, indirect, from R to a point near k = (0.43, 0, 0). The least direct gap is 3.82 eV, at a point near k = (0.43, 0, 0). Here k is in the reciprocal axes of the conventional cell."]}, "run_times": {"this_calculation": ["The learned potential PET-MAD, first guess at the structure, which DFT may not use (44 atoms): 13 s on 4 vCPUs (Intel Xeon).", "PBE+U single point, 2 runs (44 atoms): 38 s (54 k-points) and 39 s (3×3×3 k-mesh, spin-polarised) on 4 vCPUs (AMD EPYC).", "PBE+U relaxation (44 atoms, 3×3×3 k-mesh, 7 steps): 15 s on 16 vCPUs (AMD EPYC).", "PBE+U single point with band energies, 3 runs (44 atoms, 54 k-points): from 36 s (bands at 23 k-points) to 68 s (bands at 32 k-points) on 16 vCPUs, summing to 2.4 min.", "Together these used 49 vCPU-minutes."]}}